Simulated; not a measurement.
{"subject": "Diffusion of Ta along the Σ19 (331)[1-10] symmetric tilt boundary of Cu (fcc)", "series": ["Solutes and the host's own atoms diffusing along the Σ19 (331)[1-10] symmetric tilt boundary of Cu (fcc), in which the moving element changes", "Diffusion of Ta along grain boundaries of Cu (fcc), in which the boundary changes", "Diffusion of Ta along the Σ19 (331)[1-10] symmetric tilt boundary of metals, in which the host changes"], "method": "Plane-wave PAW r²SCAN, at a cutoff of 450 eV, with no spin–orbit coupling, zero-point energy, tunnelling or entropy. The periodic cell has 224 sites and one defect, 10.1 Å from its images. Its size is fixed, as are the atoms at its second boundary, 11.7 Å away. The perfect crystal's cell has 108 sites, and meshes that are about as dense. A learned potential proposed the defect's forms and the hops between them, some of several atoms at once, within about 4.5 Å of the boundary. An optimiser of ours then relaxed on r²SCAN's forces the forms that might be lowest, and the forms and saddles of the lowest routes, aiming at 0.03 eV/Å, on 4 k-points and with a Gaussian smearing of 0.25 eV. It passed by those of the host's hops that the potential, corrected by the case's DFT results, put about 0.3 eV or more under their route's top. Hops in which atoms pass from site to site in a ring round the cell were left out. Each relaxed hop was traced from end to end, in steps that move no atom by more than about 1 Å, so a short one may have no points but its ends and its top. No frequencies were calculated. Each energy is a single point on 24 k-points, with a search for lower electronic states, extrapolated from a smearing of 0.15 eV. There the program solves a few k-points and interpolates to the rest, and the search's trials take a coarser mesh. The other methods are such single points on r²SCAN's deciding structures, on 24 k-points, scaled to their own volume of Cu: PBEsol (360 eV, lengths × 0.9964) and RPBE (360 eV, lengths × 1.0269). Lengths, charges and moments are r²SCAN's. A route is a chain of hops that carries Ta on without end, at least partly along the named direction, and its migration barrier is its highest point over that defect's lowest form. A guest and its vacancy or extra atom travel together, within about half the cell's width, so routes on which they part are left out. Each activation energy counts from the lowest state in its own cell, so where the boundary binds the mover it can have a higher one than the crystal and still carry more. An activation energy adds the cost of forming that defect from the lowest state of Ta in the same cell, with the host's atoms taken from or given to the perfect crystal.", "known_errors": "In random cases without a gap, a second search, twice as hard and on another potential, changed the easiest direction's value by 0.03 eV on average (2% of the mean value), and by over 0.1 eV in 4 of 32, and the other direction's by 0.02 eV on average (1% of the mean value), and by over 0.1 eV in 3 of 32. In tests, mostly of metals' grain boundaries, a new search in a cell of about twice the area changed the easiest direction's value by 0.15 eV on average (8% of the mean value), and by over 0.1 eV in 7 of 12, and the other direction's by 0.13 eV on average (6% of the mean value), and by over 0.1 eV in 3 of 11. One ordered boundary or interface at 0 K isn't a real one, which is more disordered and has many routes.", "lab_check": "This sort missed its lab check, of activation energies in metals. Differences between guests in one metal were off by 0.41 eV, or 148% of their measured size. Differences between metals' self-diffusion were off by 0.50 eV, or 54% of their measured size. Most guests' measurements are of the triple product, which includes segregation, and were compared with the route's top over the guest in the perfect crystal. The median of three of our higher-energy boundaries stood for a polycrystal. Each was taken in its easiest direction, though a real polycrystal needs the harder ones too.", "clean_boundary": {"method": "r²SCAN", "crystal": "fcc", "sigma": 19, "disorientation_deg": 26.53, "energy_J_m2": 0.893, "excess_volume_A": 0.22, "work_of_separation_J_m2": 2.73, "roomiest_hole_radius_A": 2.01, "roomiest_hole_radius_in_the_bulk_A": 1.79, "repeat_in_coincidence_cells": 2, "found_by": "A search of 4,883 trials on interatomic potentials, ranked by the learned PET-MAD, varied the grains' slide, the boundary's number of atoms and its repeat, at the crystal's composition. r²SCAN relaxed the lowest candidates, and this is the lowest of those that ended soundly, or the simplest that ties with it. Another form lies within 3% of its energy."}, "doubts": ["Some of these results are doubtful; see the notes after them."], "in_the_perfect_crystal": [{"defect": "Ta on a site", "searched": {"PET-MAD": {"starts": 5, "forms": 1}, "r²SCAN": {"forms": 1}}, "forms": [{"form": "A", "Ta": {"neighbours_A": {"Cu": [2.59, 2.59, 2.59, 2.59, 2.59, 2.59, 2.59, 2.59, 2.59, 2.59, 2.59, 2.59]}, "next_atom_beyond_those_A": 3.57, "Voronoi_volume_A3": 12.3, "from_the_nearest_Cu_site_A": 0.0, "Bader_charge_e": 1.18, "moment_muB": 0.0}, "over_the_lowest_form_eV": {"r²SCAN": 0.0}}], "lowest_form_over_the_lowest_state_of_Ta_here_eV": {"r²SCAN": 0.0, "PBEsol": 0.0, "RPBE": 0.0}}, {"defect": "Ta in place of Cu, with one Cu vacancy", "searched": {"PET-MAD": {"starts": 20, "forms": 6, "paths": 8}, "r²SCAN": {"forms": 6, "paths": 2}}, "forms": [{"form": "A", "Ta": {"neighbours_A": {"Cu": [2.59, 2.59, 2.59, 2.59, 2.59, 2.59, 2.59, 2.59, 2.6, 2.6, 2.6, 2.6]}, "next_atom_beyond_those_A": 3.57, "Voronoi_volume_A3": 12.3, "from_the_nearest_Cu_site_A": 0.01, "Bader_charge_e": 1.18, "moment_muB": 0.0}, "emptiest_Cu_site_before_it_was_emptied": {"neighbours_A": {"Cu": [2.53, 2.53, 2.53, 2.53, 2.53, 2.53, 2.53, 2.53, 2.53, 2.53, 2.53, 2.53]}, "next_atom_beyond_those_A": 3.58, "Voronoi_volume_A3": 11.4}, "nearest_atom_to_that_site_now_A": 2.48, "Ta_to_that_A": 6.68, "over_the_lowest_form_eV": {"r²SCAN": 0.0}}, {"form": "B", "Ta": {"neighbours_A": {"Cu": [2.55, 2.55, 2.55, 2.55, 2.58, 2.58, 2.64, 2.64, 2.64, 2.64, 2.67]}, "next_atom_beyond_those_A": 3.39, "Voronoi_volume_A3": 13.5, "from_the_nearest_Cu_site_A": 0.16, "Bader_charge_e": 1.19, "moment_muB": 0.0}, "emptiest_Cu_site_before_it_was_emptied": {"neighbours_A": {"Cu": [2.53, 2.53, 2.53, 2.53, 2.53, 2.53, 2.53, 2.53, 2.53, 2.53, 2.53, 2.53]}, "next_atom_beyond_those_A": 3.58, "Voronoi_volume_A3": 11.4}, "nearest_atom_to_that_site_now_A": 2.36, "Ta_to_that_A": 2.36, "over_the_lowest_form_eV": {"r²SCAN": 0.01}}, {"form": "C", "Ta": {"neighbours_A": {"Cu": [2.58, 2.58, 2.58, 2.58, 2.59, 2.59, 2.6, 2.6, 2.6, 2.6, 2.61, 2.62]}, "next_atom_beyond_those_A": 3.55, "Voronoi_volume_A3": 12.3, "from_the_nearest_Cu_site_A": 0.03, "Bader_charge_e": 1.18, "moment_muB": 0.0}, "emptiest_Cu_site_before_it_was_emptied": {"neighbours_A": {"Cu": [2.53, 2.53, 2.53, 2.53, 2.53, 2.53, 2.53, 2.53, 2.53, 2.53, 2.53, 2.53]}, "next_atom_beyond_those_A": 3.58, "Voronoi_volume_A3": 11.4}, "nearest_atom_to_that_site_now_A": 2.41, "Ta_to_that_A": 5.03, "over_the_lowest_form_eV": {"r²SCAN": 0.02}}, {"form": "D", "Ta": {"neighbours_A": {"Cu": [2.58, 2.58, 2.58, 2.59, 2.59, 2.59, 2.59, 2.59, 2.59, 2.59, 2.59, 2.59]}, "next_atom_beyond_those_A": 3.57, "Voronoi_volume_A3": 12.2, "from_the_nearest_Cu_site_A": 0.0, "Bader_charge_e": 1.17, "moment_muB": 0.0}, "emptiest_Cu_site_before_it_was_emptied": {"neighbours_A": {"Cu": [2.53, 2.53, 2.53, 2.53, 2.53, 2.53, 2.53, 2.53, 2.53, 2.53, 2.53, 2.53]}, "next_atom_beyond_those_A": 3.58, "Voronoi_volume_A3": 11.4}, "nearest_atom_to_that_site_now_A": 2.48, "Ta_to_that_A": 3.58, "over_the_lowest_form_eV": {"r²SCAN": 0.06}}], "lowest_form_over_the_lowest_state_of_Ta_here_eV": {"r²SCAN": 1.12, "PBEsol": 1.22, "RPBE": 0.97}, "main_hops": [{"hop": 1, "between_forms": ["B", "B"], "atoms_that_move_A": [["Ta", 2.2]], "Ta_at_the_top": {"neighbours_A": {"Cu": [2.45, 2.45, 2.45, 2.45, 2.75, 2.75, 2.75, 2.75]}, "next_atom_beyond_those_A": 3.27, "Voronoi_volume_A3": 15.1, "Bader_charge_e": 1.21, "moment_muB": 0.0}, "top_over_its_two_ends_eV": {"r²SCAN": [0.76, 0.76]}, "top_over_the_lowest_form_eV": {"r²SCAN": 0.77}}], "lowest_route_in_any_direction": {"hops_in_a_repeat": 5, "repeat_A": 2.53, "highest_hop": 1, "migration_barrier_eV": {"r²SCAN": 0.77, "PBEsol": 0.75, "RPBE": 0.79}}}, {"defect": "Ta as an interstitial, or on a site beside an interstitial Cu atom", "not_calculated": "The learned potential put this defect's forms, and any routes that it found, over 1 eV above another's."}], "at_the_boundary": [{"defect": "Ta on a site", "searched": {"PET-MAD": {"starts": 27, "forms": 11}, "r²SCAN": {"forms": 2}}, "forms": [{"form": "A", "Ta": {"height_A": 2.29, "neighbours_A": {"Cu": [2.58, 2.58, 2.64, 2.64, 2.65, 2.65, 2.65, 2.65, 2.67, 2.67, 2.71, 2.74, 2.74]}, "next_atom_beyond_those_A": 3.63, "Voronoi_volume_A3": 12.9, "from_the_nearest_Cu_site_A": 0.07, "Bader_charge_e": 1.19, "moment_muB": 0.0}, "over_the_lowest_form_eV": {"r²SCAN": 0.0}}], "lowest_form_over_the_lowest_state_of_Ta_here_eV": {"r²SCAN": 0.0, "PBEsol": 0.0, "RPBE": 0.0}}, {"defect": "Ta in place of Cu, with one Cu vacancy", "searched": {"PET-MAD": {"starts": 263, "forms": 229, "paths": 389}, "r²SCAN": {"forms": 16, "paths": 15, "further_tops_looked_at": 15}}, "forms": [{"form": "A", "Ta": {"height_A": 0.72, "neighbours_A": {"Cu": [2.7, 2.71, 2.72, 2.73, 2.73, 2.75, 2.75, 2.75, 2.76, 2.77, 2.78]}, "next_atom_beyond_those_A": 3.25, "Voronoi_volume_A3": 15.8, "from_the_nearest_Cu_site_A": 1.12, "Bader_charge_e": 1.26, "moment_muB": 0.0}, "emptiest_Cu_site_before_it_was_emptied": {"height_A": 0.04, "neighbours_A": {"Cu": [2.39, 2.48, 2.51, 2.51, 2.51, 2.51, 2.53, 2.53, 2.73, 2.73, 2.73]}, "next_atom_beyond_those_A": 3.34, "Voronoi_volume_A3": 12.4}, "nearest_atom_to_that_site_now_A": 1.36, "Ta_to_that_A": 1.36, "over_the_lowest_form_eV": {"r²SCAN": 0.0}}, {"form": "B", "Ta": {"height_A": 0.53, "neighbours_A": {"Cu": [2.69, 2.69, 2.71, 2.71, 2.72, 2.72, 2.73, 2.78, 2.78, 2.91, 2.92, 3.12, 3.13, 3.24, 3.36]}, "next_atom_beyond_those_A": 3.68, "Voronoi_volume_A3": 15.5, "from_the_nearest_Cu_site_A": 1.43, "Bader_charge_e": 1.23, "moment_muB": 0.0}, "emptiest_Cu_site_before_it_was_emptied": {"height_A": 1.76, "neighbours_A": {"Cu": [2.44, 2.44, 2.46, 2.46, 2.51, 2.51, 2.53, 2.53, 2.56, 2.56, 2.56]}, "next_atom_beyond_those_A": 3.27, "Voronoi_volume_A3": 11.7}, "nearest_atom_to_that_site_now_A": 1.43, "Ta_to_that_A": 1.43, "host_atoms_well_off_their_sites": 3, "over_the_lowest_form_eV": {"r²SCAN": 0.32}}, {"form": "C", "Ta": {"height_A": 0.02, "neighbours_A": {"Cu": [2.46, 2.57, 2.58, 2.6, 2.6, 2.6, 2.68, 2.68, 2.76, 2.77, 2.86, 3.08]}, "next_atom_beyond_those_A": 3.33, "Voronoi_volume_A3": 13.8, "from_the_nearest_Cu_site_A": 0.17, "Bader_charge_e": 1.24, "moment_muB": 0.0}, "emptiest_Cu_site_before_it_was_emptied": {"height_A": 1.1, "neighbours_A": {"Cu": [2.42, 2.42, 2.44, 2.44, 2.47, 2.47, 2.48, 2.51, 2.51, 2.53, 2.53]}, "next_atom_beyond_those_A": 3.27, "Voronoi_volume_A3": 11.2}, "nearest_atom_to_that_site_now_A": 2.31, "Ta_to_that_A": 5.24, "over_the_lowest_form_eV": {"r²SCAN": 0.71}}, {"form": "D", "Ta": {"height_A": 0.04, "neighbours_A": {"Cu": [2.45, 2.58, 2.59, 2.59, 2.61, 2.62, 2.68, 2.68, 2.78, 2.78, 2.84]}, "next_atom_beyond_those_A": 3.19, "Voronoi_volume_A3": 13.9, "from_the_nearest_Cu_site_A": 0.18, "Bader_charge_e": 1.24, "moment_muB": 0.0}, "emptiest_Cu_site_before_it_was_emptied": {"height_A": 0.92, "neighbours_A": {"Cu": [2.42, 2.42, 2.44, 2.44, 2.44, 2.48, 2.53, 2.53, 2.56, 2.56]}, "next_atom_beyond_those_A": 3.12, "Voronoi_volume_A3": 11.9}, "nearest_atom_to_that_site_now_A": 2.29, "Ta_to_that_A": 4.07, "over_the_lowest_form_eV": {"r²SCAN": 0.72}}, {"form": "E", "Ta": {"height_A": 0.02, "neighbours_A": {"Cu": [2.47, 2.54, 2.58, 2.61, 2.63, 2.67, 2.68, 2.74, 2.78, 2.9, 2.93, 2.98, 3.13, 3.2]}, "next_atom_beyond_those_A": 3.65, "Voronoi_volume_A3": 14.0, "from_the_nearest_Cu_site_A": 0.36, "Bader_charge_e": 1.26, "moment_muB": 0.0}, "emptiest_Cu_site_before_it_was_emptied": {"height_A": 1.76, "neighbours_A": {"Cu": [2.44, 2.44, 2.46, 2.46, 2.51, 2.51, 2.53, 2.53, 2.56, 2.56, 2.56]}, "next_atom_beyond_those_A": 3.27, "Voronoi_volume_A3": 11.7}, "nearest_atom_to_that_site_now_A": 1.93, "Ta_to_that_A": 4.07, "over_the_lowest_form_eV": {"r²SCAN": 0.77}}, {"form": "F", "Ta": {"height_A": 0.07, "neighbours_A": {"Cu": [2.44, 2.56, 2.59, 2.63, 2.67, 2.7, 2.72, 2.72, 2.75, 2.92, 2.98]}, "next_atom_beyond_those_A": 3.16, "Voronoi_volume_A3": 14.4, "from_the_nearest_Cu_site_A": 1.19, "Bader_charge_e": 1.26, "moment_muB": 0.0}, "emptiest_Cu_site_before_it_was_emptied": {"height_A": 0.04, "neighbours_A": {"Cu": [2.39, 2.48, 2.51, 2.51, 2.51, 2.51, 2.53, 2.53, 2.73, 2.73, 2.73]}, "next_atom_beyond_those_A": 3.34, "Voronoi_volume_A3": 12.4}, "nearest_atom_to_that_site_now_A": 1.36, "Ta_to_that_A": 1.36, "host_atoms_well_off_their_sites": 3, "over_the_lowest_form_eV": {"r²SCAN": 0.81}}, {"form": "G", "Ta": {"height_A": 0.86, "neighbours_A": {"Cu": [2.47, 2.47, 2.53, 2.53, 2.61, 2.61, 2.61, 2.72, 2.72, 2.97, 3.02, 3.02]}, "next_atom_beyond_those_A": 3.35, "Voronoi_volume_A3": 13.8, "from_the_nearest_Cu_site_A": 0.42, "Bader_charge_e": 1.2, "moment_muB": 0.0}, "emptiest_Cu_site_before_it_was_emptied": {"height_A": 0.04, "neighbours_A": {"Cu": [2.39, 2.48, 2.51, 2.51, 2.51, 2.51, 2.53, 2.53, 2.73, 2.73, 2.73]}, "next_atom_beyond_those_A": 3.34, "Voronoi_volume_A3": 12.4}, "nearest_atom_to_that_site_now_A": 1.35, "Ta_to_that_A": 2.08, "host_atoms_well_off_their_sites": 1, "over_the_lowest_form_eV": {"r²SCAN": 0.93}}, {"form": "H", "Ta": {"height_A": 0.75, "neighbours_A": {"Cu": [2.48, 2.5, 2.5, 2.5, 2.58, 2.58, 2.63, 2.65, 2.73, 2.74, 2.8, 3.0]}, "next_atom_beyond_those_A": 3.61, "Voronoi_volume_A3": 13.1, "from_the_nearest_Cu_site_A": 0.28, "Bader_charge_e": 1.18, "moment_muB": 0.0}, "emptiest_Cu_site_before_it_was_emptied": {"height_A": 0.04, "neighbours_A": {"Cu": [2.39, 2.48, 2.51, 2.51, 2.51, 2.51, 2.53, 2.53, 2.73, 2.73, 2.73]}, "next_atom_beyond_those_A": 3.34, "Voronoi_volume_A3": 12.4}, "nearest_atom_to_that_site_now_A": 2.06, "Ta_to_that_A": 3.65, "over_the_lowest_form_eV": {"r²SCAN": 1.12}}], "lowest_form_over_the_lowest_state_of_Ta_here_eV": {"r²SCAN": 0.36, "PBEsol": 0.38, "RPBE": 0.42}, "main_hops": [{"hop": 1, "between_forms": ["F", "E"], "atoms_that_move_A": [["Cu", 1.74], ["Cu", 1.55], ["Cu", 1.53], ["Ta", 1.5]], "Ta_at_the_top": {"height_A": 0.02, "neighbours_A": {"Cu": [2.49, 2.51, 2.57, 2.58, 2.63, 2.65, 2.71, 2.71, 2.83, 2.88, 2.92, 3.04, 3.09, 3.18]}, "next_atom_beyond_those_A": 3.54, "Voronoi_volume_A3": 13.9, "Bader_charge_e": 1.24, "moment_muB": 0.0}, "top_over_its_two_ends_eV": {"r²SCAN": [0.09, 0.14]}, "top_over_the_lowest_form_eV": {"r²SCAN": 0.91}}, {"hop": 2, "between_forms": ["one that isn't listed", "D"], "atoms_that_move_A": [["Cu", 2.19]], "Cu_at_the_top": {"height_A": 0.2, "neighbours_A": {"Cu": [2.39, 2.44, 2.48, 2.56, 2.57, 2.58, 2.71, 2.97, 3.01]}, "next_atom_beyond_those_A": 3.03, "Voronoi_volume_A3": 14.6, "Bader_charge_e": 0.1, "moment_muB": 0.0}, "top_over_the_lowest_form_eV": {"r²SCAN": 0.95}}, {"hop": 3, "between_forms": ["one that isn't listed", "E"], "atoms_that_move_A": [["Cu", 2.11]], "Cu_at_the_top": {"height_A": 0.94, "neighbours_A": {"Cu": [2.35, 2.39, 2.46, 2.5, 2.55, 2.58, 2.76]}, "next_atom_beyond_those_A": 3.03, "Voronoi_volume_A3": 14.5, "Bader_charge_e": 0.07, "moment_muB": -0.0}, "top_over_the_lowest_form_eV": {"r²SCAN": 0.96}}, {"hop": 4, "between_forms": ["C", "D"], "atoms_that_move_A": [["Cu", 2.18]], "Cu_at_the_top": {"height_A": 0.21, "neighbours_A": {"Cu": [2.44, 2.48, 2.5, 2.55, 2.57, 2.6, 2.63]}, "next_atom_beyond_those_A": 2.96, "Voronoi_volume_A3": 14.5, "Bader_charge_e": 0.1, "moment_muB": -0.0}, "top_over_its_two_ends_eV": {"r²SCAN": [0.25, 0.25]}, "top_over_the_lowest_form_eV": {"r²SCAN": 0.96}}, {"hop": 5, "between_forms": ["C", "one that isn't listed"], "atoms_that_move_A": [["Cu", 2.18]], "Cu_at_the_top": {"height_A": 0.28, "neighbours_A": {"Cu": [2.47, 2.48, 2.5, 2.54, 2.57, 2.58, 2.64, 2.89, 2.98, 3.0, 3.07]}, "next_atom_beyond_those_A": 3.1, "Voronoi_volume_A3": 14.4, "Bader_charge_e": 0.09, "moment_muB": -0.0}, "top_over_the_lowest_form_eV": {"r²SCAN": 0.96}}, {"hop": 6, "between_forms": ["H", "one that isn't listed"], "atoms_that_move_A": [["Cu", 1.97], ["Ta", 0.9]], "Ta_at_the_top": {"height_A": 0.62, "neighbours_A": {"Cu": [2.49, 2.51, 2.51, 2.51, 2.59, 2.62, 2.69, 2.7, 2.72, 2.75, 2.86, 2.91]}, "next_atom_beyond_those_A": 3.29, "Voronoi_volume_A3": 13.3, "Bader_charge_e": 1.19, "moment_muB": 0.0}, "top_over_the_lowest_form_eV": {"r²SCAN": 1.23}}, {"hop": 7, "between_forms": ["one that isn't listed", "one that isn't listed"], "atoms_that_move_A": [["Cu", 2.49], ["Ta", 1.72], ["Cu", 1.09]], "Ta_at_the_top": {"height_A": 0.84, "neighbours_A": {"Cu": [2.49, 2.51, 2.52, 2.55, 2.55, 2.56, 2.63, 2.68, 2.72, 2.8, 2.91, 3.03]}, "next_atom_beyond_those_A": 3.4, "Voronoi_volume_A3": 13.2, "Bader_charge_e": 1.2, "moment_muB": 0.0}, "top_over_the_lowest_form_eV": {"r²SCAN": 1.26}}, {"hop": 8, "between_forms": ["B", "E"], "atoms_that_move_A": [["Cu", 2.41], ["Ta", 1.18], ["Cu", 1.08], ["Cu", 1.07], ["Cu", 1.05]], "Ta_at_the_top": {"height_A": 0.22, "neighbours_A": {"Cu": [2.5, 2.58, 2.61, 2.61, 2.65, 2.7, 2.72, 2.73, 2.77, 2.86, 2.87, 2.99, 3.05, 3.24]}, "next_atom_beyond_those_A": 3.58, "Voronoi_volume_A3": 14.1, "Bader_charge_e": 1.23, "moment_muB": 0.0}, "top_over_its_two_ends_eV": {"r²SCAN": [0.97, 0.52]}, "top_over_the_lowest_form_eV": {"r²SCAN": 1.29}}, {"hop": 9, "between_forms": ["H", "G"], "atoms_that_move_A": [["Cu", 2.23], ["Cu", 1.13]], "Cu_at_the_top": {"height_A": 0.09, "neighbours_A": {"Cu": [2.39, 2.4, 2.4, 2.51, 2.55, 2.83], "Ta": [2.64]}, "next_atom_beyond_those_A": 3.05, "Voronoi_volume_A3": 14.9, "Bader_charge_e": -0.02, "moment_muB": 0.0}, "top_over_its_two_ends_eV": {"r²SCAN": [0.18, 0.37]}, "top_over_the_lowest_form_eV": {"r²SCAN": 1.3}}], "lowest_route_along_[1-10]": {"highest_hop": 5, "migration_barrier_eV": {"r²SCAN": 0.96, "PBEsol": 1.01, "RPBE": 0.76}}, "lowest_route_along_[11-6]": {"hops_in_a_repeat": 26, "repeat_A": {"[1-10]": 5.06, "[11-6]": 11.02}, "highest_hop": 9, "migration_barrier_eV": {"r²SCAN": 1.3, "PBEsol": 1.35, "RPBE": 1.03}}}, {"defect": "Ta as an interstitial, or on a site beside an interstitial Cu atom", "searched": {"PET-MAD": {"starts": 173, "forms": 71, "paths": 541}, "r²SCAN": {"forms": 13, "paths": 9, "further_tops_looked_at": 8}}, "forms": [{"form": "A", "Ta": {"height_A": 2.29, "neighbours_A": {"Cu": [2.6, 2.6, 2.63, 2.64, 2.66, 2.66, 2.68, 2.68, 2.71, 2.72, 2.73, 2.73, 2.73]}, "next_atom_beyond_those_A": 3.2, "Voronoi_volume_A3": 13.1, "from_the_nearest_Cu_site_A": 0.08, "Bader_charge_e": 1.23, "moment_muB": 0.0}, "Cu_atom_farthest_off_a_site": {"height_A": 0.14, "neighbours_A": {"Cu": [2.24, 2.28, 2.3, 2.31, 2.33, 2.34, 2.39, 2.41]}, "next_atom_beyond_those_A": 3.1, "Voronoi_volume_A3": 10.8, "from_the_nearest_Cu_site_A": 1.95}, "Ta_to_that_A": 3.2, "host_atoms_well_off_their_sites": 1, "over_the_lowest_form_eV": {"r²SCAN": 0.0}}, {"form": "B", "Ta": {"height_A": 0.02, "neighbours_A": {"Cu": [2.53, 2.57, 2.57, 2.58, 2.61, 2.62, 2.66, 2.71, 2.72, 2.73, 2.8, 2.87]}, "next_atom_beyond_those_A": 3.2, "Voronoi_volume_A3": 13.6, "from_the_nearest_Cu_site_A": 0.12, "Bader_charge_e": 1.25, "moment_muB": 0.0}, "Cu_atom_farthest_off_a_site": {"height_A": 0.11, "neighbours_A": {"Cu": [2.25, 2.28, 2.28, 2.29, 2.29, 2.42, 2.48, 2.68, 2.8], "Ta": [2.57]}, "next_atom_beyond_those_A": 3.39, "Voronoi_volume_A3": 10.7, "from_the_nearest_Cu_site_A": 1.83}, "Ta_to_that_A": 2.57, "host_atoms_well_off_their_sites": 1, "over_the_lowest_form_eV": {"r²SCAN": 0.31}}, {"form": "C", "Ta": {"height_A": 0.01, "neighbours_A": {"Cu": [2.46, 2.62, 2.64, 2.65, 2.67, 2.7, 2.72, 2.75, 2.75, 2.75, 3.01, 3.04]}, "next_atom_beyond_those_A": 3.18, "Voronoi_volume_A3": 14.4, "from_the_nearest_Cu_site_A": 1.06, "Bader_charge_e": 1.28, "moment_muB": 0.0}, "Cu_atom_farthest_off_a_site": {"height_A": 0.33, "neighbours_A": {"Cu": [2.29, 2.31, 2.33, 2.39, 2.39, 2.4, 2.55, 2.56, 2.71, 2.76]}, "next_atom_beyond_those_A": 3.17, "Voronoi_volume_A3": 11.5, "from_the_nearest_Cu_site_A": 1.64}, "Ta_to_that_A": 4.24, "host_atoms_well_off_their_sites": 5, "over_the_lowest_form_eV": {"r²SCAN": 0.35}}, {"form": "D", "Ta": {"height_A": 0.5, "neighbours_A": {"Cu": [2.4, 2.4, 2.42, 2.47, 2.56, 2.56, 2.57, 2.57, 2.85, 2.86, 2.88]}, "next_atom_beyond_those_A": 3.24, "Voronoi_volume_A3": 12.7, "from_the_nearest_Cu_site_A": 1.72, "Bader_charge_e": 1.17, "moment_muB": 0.0}, "host_atoms_well_off_their_sites": 1, "over_the_lowest_form_eV": {"r²SCAN": 1.33}}], "lowest_form_over_the_lowest_state_of_Ta_here_eV": {"r²SCAN": 0.67, "PBEsol": 0.7, "RPBE": 0.62}, "main_hops": [{"hop": 1, "between_forms": ["B", "one that isn't listed"], "atoms_that_move_A": [["Cu", 2.15], ["Cu", 1.87], ["Cu", 1.81]], "Cu_at_the_top": {"height_A": 1.93, "neighbours_A": {"Cu": [2.29, 2.31, 2.37, 2.41, 2.42, 2.49, 2.58, 2.71, 2.72, 2.87]}, "next_atom_beyond_those_A": 3.08, "Voronoi_volume_A3": 11.9, "Bader_charge_e": -0.03, "moment_muB": -0.0}, "top_over_the_lowest_form_eV": {"r²SCAN": 0.68}}, {"hop": 2, "between_forms": ["one that isn't listed", "one that isn't listed"], "atoms_that_move_A": [["Cu", 3.05]], "Cu_at_the_top": {"height_A": 0.07, "neighbours_A": {"Cu": [2.22, 2.3, 2.32, 2.33, 2.33, 2.68, 2.68, 2.69, 2.7]}, "next_atom_beyond_those_A": 3.15, "Voronoi_volume_A3": 12.1, "Bader_charge_e": -0.0, "moment_muB": -0.0}, "top_over_the_lowest_form_eV": {"r²SCAN": 0.72}}, {"hop": 3, "between_forms": ["B", "C"], "atoms_that_move_A": [["Cu", 2.36], ["Cu", 1.64], ["Ta", 1.59], ["Cu", 1.55], ["Cu", 1.43], ["Cu", 1.26]], "Ta_at_the_top": {"height_A": 0.03, "neighbours_A": {"Cu": [2.51, 2.59, 2.59, 2.6, 2.61, 2.62, 2.72, 2.74, 2.77, 2.8, 2.8, 3.02, 3.14]}, "next_atom_beyond_those_A": 3.25, "Voronoi_volume_A3": 14.0, "Bader_charge_e": 1.26, "moment_muB": 0.0}, "top_over_its_two_ends_eV": {"r²SCAN": [0.44, 0.4]}, "top_over_the_lowest_form_eV": {"r²SCAN": 0.74}}, {"hop": 4, "between_forms": ["D", "one that isn't listed"], "atoms_that_move_A": [["Cu", 2.03], ["Cu", 1.96], ["Ta", 1.58]], "Ta_at_the_top": {"height_A": 0.57, "neighbours_A": {"Cu": [2.4, 2.4, 2.48, 2.54, 2.56, 2.57, 2.68, 2.71, 2.73, 2.74, 2.84]}, "next_atom_beyond_those_A": 3.42, "Voronoi_volume_A3": 13.0, "Bader_charge_e": 1.19, "moment_muB": 0.0}, "top": "A saddle that converged only to 0.03 eV/Å.", "top_over_the_lowest_form_eV": {"r²SCAN": 1.53}}, {"hop": 5, "between_forms": ["C", "D"], "atoms_that_move_A": [["Cu", 2.12], ["Cu", 1.95], ["Ta", 1.89], ["Cu", 1.7], ["Cu", 1.37], ["Cu", 1.25], ["Cu", 1.02], ["Cu", 0.86]], "Ta_at_the_top": {"height_A": 0.09, "neighbours_A": {"Cu": [2.37, 2.44, 2.45, 2.47, 2.47, 2.47, 2.55, 2.56]}, "next_atom_beyond_those_A": 2.93, "Voronoi_volume_A3": 12.6, "Bader_charge_e": 1.14, "moment_muB": 0.0}, "top_over_its_two_ends_eV": {"r²SCAN": [1.27, 0.29]}, "top_over_the_lowest_form_eV": {"r²SCAN": 1.62}}], "lowest_route_along_[1-10]": {"hops_in_a_repeat": 6, "repeat_A": {"[1-10]": 2.53, "[11-6]": 0.0}, "highest_hop": 3}, "lowest_route_along_[11-6]": {"hops_in_a_repeat": 22, "repeat_A": {"[1-10]": 5.06, "[11-6]": 11.02}, "highest_hop": 5, "migration_barrier_eV": {"r²SCAN": 1.62, "PBEsol": 1.62, "RPBE": 1.36}}}], "result": {"in the perfect crystal": {"carried_in_r²SCAN_by": "Ta in place of Cu, with one Cu vacancy", "activation_energy_eV": {"r²SCAN": 1.89, "PBEsol": 1.97, "RPBE": 1.76}}, "along [1-10]": {"carried_in_r²SCAN_by": "Ta in place of Cu, with one Cu vacancy", "activation_energy_eV": {"r²SCAN": 1.32, "PBEsol": 1.39, "RPBE": 1.18}}, "along [11-6]": {"carried_in_r²SCAN_by": "Ta in place of Cu, with one Cu vacancy", "activation_energy_eV": {"r²SCAN": 1.65, "PBEsol": 1.73, "RPBE": 1.45}}, "segregation_energy_eV_negative_if_bound": {"r²SCAN": -0.52, "PBEsol": -0.53, "RPBE": -0.41}, "easiest_top_over_the_lowest_state_in_the_perfect_crystal_eV": {"r²SCAN": 0.8, "PBEsol": 0.86, "RPBE": 0.78}, "easiest_direction_less_the_perfect_crystal_eV": {"r²SCAN": -0.57, "PBEsol": -0.58, "RPBE": -0.58}, "agreement": "The methods agree on the sign. In r²SCAN, PBEsol and RPBE the activation energy is lower along the boundary. They span 0.01 eV, or 2% of the largest.", "with_the_segregation_energy_counted": {"about": "That difference plus the segregation energy is the change in the activation energy of the flux of Ta, while it's dilute and in equilibrium with the perfect crystal. A strongly bound one soon fills its sites, and then gains less.", "easiest_direction_less_the_perfect_crystal_eV": {"r²SCAN": -1.08, "PBEsol": -1.12, "RPBE": -0.98}, "agreement": "The methods agree on the sign. In r²SCAN, PBEsol and RPBE that flux has a lower activation energy along the boundary. They span 0.14 eV, or 13% of the largest."}, "log10_rates": {"about": "The common logarithm of (kT/h) exp(−E/kT), per second, with that activation energy as E. The prefactor is assumed, and entropies and correlation are left out, so it may be off by a few powers of ten.", "at_100_C": {"easiest direction": {"r²SCAN": -4.9, "PBEsol": -5.9, "RPBE": -3.0, "spread": 2.9}, "perfect crystal": {"r²SCAN": -12.6, "PBEsol": -13.7, "RPBE": -10.9, "spread": 2.8}}, "at_400_C": {"easiest direction": {"r²SCAN": 3.3, "PBEsol": 2.7, "RPBE": 4.3, "spread": 1.6}, "perfect crystal": {"r²SCAN": -1.0, "PBEsol": -1.6, "RPBE": -0.0, "spread": 1.6}}}}, "structures": {"of": "Ta in place of Cu, with one Cu vacancy, at the boundary, relaxed in r²SCAN", "cell_A": [[10.1135, 0.0, 0.0], [5.0567, 11.0209, 0.0], [0.0, 0.0, 23.4153]], "boundary_at_z_A": 11.71, "symbols": "Cu Cu Cu Cu Cu Cu Cu Cu Cu Cu Cu Cu Cu Cu Cu Cu Cu Cu Cu Cu Cu Cu Cu Cu Cu Cu Cu Cu Cu Cu Cu Cu Cu Cu Cu Cu Cu Cu Cu Cu Cu Cu Cu Cu Cu Cu Cu Cu Cu Cu Cu Cu Cu Cu Cu Cu Cu Cu Cu Cu Cu Cu Cu Cu Cu Cu Cu Cu Cu Cu Cu Cu Cu Cu Cu Cu Cu Cu Cu Cu Cu Cu Cu Cu Cu Cu Cu Cu Cu Cu Cu Cu Cu Cu Cu Cu Cu Cu Cu Cu Cu Cu Cu Cu Cu Cu Cu Cu Cu Cu Cu Cu Cu Cu Cu Cu Cu Cu Cu Cu Cu Cu Cu Cu Cu Cu Cu Cu Cu Cu Cu Cu Cu Cu Cu Cu Cu Cu Cu Cu Cu Cu Cu Cu Cu Cu Cu Cu Cu Cu Cu Cu Cu Cu Cu Cu Cu Cu Cu Cu Cu Cu Cu Cu Cu Cu Cu Cu Cu Cu Cu Cu Cu Cu Cu Cu Cu Cu Cu Cu Cu Cu Cu Cu Cu Cu Cu Cu Cu Cu Cu Cu Cu Cu Cu Cu Cu Cu Cu Cu Cu Cu Cu Cu Cu Cu Cu Cu Cu Cu Cu Cu Cu Cu Cu Cu Cu Cu Cu Cu Cu Cu Ta", "lowest_form_A": [[1.26, 10.59, 0.04], [1.26, 7.37, 0.92], [0.0, 1.46, 1.1], [1.26, 3.48, 1.74], [0.0, 9.27, 1.76], [0.0, 3.76, 21.65], [1.26, 8.99, 21.68], [0.0, 6.97, 22.31], [1.26, 1.86, 22.49], [1.26, 5.08, 23.37], [3.79, 10.59, 0.04], [3.79, 7.37, 0.92], [2.53, 1.46, 1.1], [3.79, 3.48, 1.74], [2.53, 9.27, 1.76], [2.53, 3.76, 21.65], [3.79, 8.99, 21.68], [2.53, 6.97, 22.31], [3.79, 1.86, 22.49], [3.79, 5.08, 23.37], [6.32, 10.59, 0.04], [6.32, 7.37, 0.92], [5.06, 1.46, 1.1], [6.32, 3.48, 1.74], [5.06, 9.27, 1.76], [5.06, 3.76, 21.65], [6.32, 8.99, 21.68], [5.06, 6.97, 22.31], [6.32, 1.86, 22.49], [6.32, 5.08, 23.37], [8.85, 10.59, 0.04], [8.85, 7.37, 0.92], [7.58, 1.46, 1.1], [8.85, 3.48, 1.74], [7.58, 9.27, 1.76], [7.58, 3.76, 21.65], [8.85, 8.99, 21.68], [7.58, 6.97, 22.31], [8.85, 1.86, 22.49], [8.85, 5.08, 23.37], [-0.0, 5.63, 2.31], [1.26, 0.13, 2.72], [1.26, 7.69, 3.34], [0.0, 2.16, 3.49], [1.26, 4.24, 4.12], [-0.0, 9.69, 4.29], [0.0, 6.25, 4.93], [1.26, 0.7, 5.16], [0.0, 2.75, 5.87], [1.26, 8.26, 5.86], [1.26, 4.8, 6.58], [-0.0, 10.26, 6.79], [0.0, 6.82, 7.44], [1.26, 1.26, 7.66], [0.02, 3.33, 8.25], [1.26, 8.82, 8.38], [1.26, 5.38, 9.02], [0.01, 10.89, 9.38], [-0.01, 7.27, 9.96], [0.03, 3.96, 10.61], [1.26, 9.17, 10.79], [1.26, 5.92, 11.65], [1.26, 3.69, 12.69], [-0.01, 9.6, 12.8], [1.26, 7.55, 13.41], [0.03, 1.71, 13.44], [-0.01, 5.42, 14.02], [1.26, 10.88, 14.43], [1.26, 3.31, 15.06], [-0.0, 8.86, 15.18], [1.26, 6.78, 15.81], [-0.0, 1.33, 16.0], [-0.0, 4.76, 16.62], [1.26, 10.32, 16.85], [-0.0, 8.26, 17.55], [1.26, 2.76, 17.57], [1.26, 6.2, 18.26], [-0.0, 0.75, 18.5], [0.0, 4.19, 19.13], [1.26, 9.76, 19.3], [-0.0, 7.67, 19.93], [1.26, 2.19, 20.08], [1.26, 5.64, 20.7], [-0.0, 0.12, 21.1], [2.53, 5.63, 2.31], [3.79, 0.13, 2.72], [3.79, 7.7, 3.34], [2.53, 2.16, 3.49], [3.79, 4.25, 4.12], [2.53, 9.69, 4.29], [2.52, 6.25, 4.93], [3.79, 0.69, 5.14], [2.52, 2.75, 5.87], [3.79, 8.25, 5.86], [3.79, 4.82, 6.58], [2.53, 10.26, 6.79], [2.52, 6.82, 7.44], [3.8, 1.27, 7.56], [2.51, 3.34, 8.25], [3.78, 8.81, 8.36], [3.79, 5.38, 9.03], [2.52, 10.89, 9.38], [2.53, 7.27, 9.96], [3.76, 2.0, 9.92], [2.49, 3.96, 10.61], [3.79, 9.18, 10.78], [3.78, 5.9, 11.66], [3.71, 0.45, 11.71], [3.78, 3.62, 12.63], [2.53, 9.6, 12.8], [3.8, 7.56, 13.39], [2.5, 1.7, 13.44], [2.54, 5.42, 14.02], [3.8, 10.89, 14.44], [3.79, 3.31, 15.04], [2.53, 8.86, 15.18], [3.8, 6.78, 15.8], [2.53, 1.33, 16.0], [2.53, 4.76, 16.62], [3.79, 10.32, 16.85], [2.53, 8.26, 17.55], [3.79, 2.76, 17.56], [3.79, 6.2, 18.26], [2.53, 0.75, 18.5], [2.53, 4.19, 19.13], [3.79, 9.75, 19.3], [2.53, 7.67, 19.93], [3.79, 2.19, 20.08], [3.79, 5.64, 20.7], [2.53, 0.12, 21.1], [5.06, 5.63, 2.31], [6.32, 0.13, 2.72], [6.32, 7.69, 3.34], [5.06, 2.16, 3.48], [6.32, 4.25, 4.12], [5.06, 9.69, 4.29], [5.05, 6.26, 4.93], [6.32, 0.69, 5.14], [5.06, 2.76, 5.85], [6.32, 8.25, 5.86], [6.32, 4.82, 6.57], [5.05, 10.26, 6.78], [5.06, 6.83, 7.45], [6.32, 1.27, 7.58], [5.05, 3.36, 8.22], [6.32, 8.83, 8.37], [6.32, 5.38, 9.02], [5.03, 10.89, 9.32], [5.07, 7.29, 9.99], [6.32, 2.01, 9.94], [5.04, 4.01, 10.6], [6.31, 9.34, 10.76], [6.32, 5.89, 11.66], [6.32, 0.44, 11.73], [6.32, 3.62, 12.62], [5.08, 9.63, 12.8], [6.32, 7.56, 13.39], [5.05, 1.72, 13.46], [5.05, 5.38, 13.99], [6.32, 10.88, 14.47], [6.32, 3.31, 15.03], [5.06, 8.86, 15.17], [6.32, 6.76, 15.79], [5.05, 1.32, 15.99], [5.06, 4.76, 16.61], [6.32, 10.32, 16.87], [5.06, 8.26, 17.55], [6.32, 2.76, 17.56], [6.32, 6.2, 18.26], [5.06, 0.75, 18.49], [5.06, 4.19, 19.13], [6.32, 9.75, 19.3], [5.06, 7.66, 19.93], [6.32, 2.19, 20.08], [6.32, 5.64, 20.69], [5.06, 0.12, 21.1], [7.58, 5.63, 2.31], [8.85, 0.13, 2.72], [8.85, 7.7, 3.34], [7.58, 2.16, 3.48], [8.85, 4.25, 4.12], [7.58, 9.69, 4.29], [7.59, 6.26, 4.93], [8.85, 0.69, 5.14], [7.58, 2.76, 5.85], [8.85, 8.25, 5.86], [8.85, 4.82, 6.58], [7.59, 10.26, 6.78], [7.58, 6.83, 7.45], [8.84, 1.27, 7.56], [7.59, 3.36, 8.22], [8.86, 8.81, 8.36], [8.85, 5.37, 9.03], [7.61, 10.89, 9.32], [7.56, 7.29, 9.99], [8.88, 2.0, 9.93], [7.59, 4.01, 10.6], [8.84, 9.18, 10.78], [8.85, 5.9, 11.66], [8.94, 0.44, 11.71], [8.86, 3.62, 12.63], [7.56, 9.63, 12.8], [8.83, 7.56, 13.39], [7.6, 1.72, 13.46], [7.59, 5.39, 13.99], [8.84, 10.89, 14.44], [8.85, 3.31, 15.04], [7.58, 8.86, 15.17], [8.84, 6.78, 15.8], [7.59, 1.32, 15.99], [7.58, 4.76, 16.61], [8.85, 10.32, 16.85], [7.58, 8.26, 17.55], [8.85, 2.76, 17.56], [8.85, 6.2, 18.26], [7.58, 0.75, 18.49], [7.58, 4.19, 19.13], [8.85, 9.75, 19.3], [7.58, 7.66, 19.93], [8.85, 2.19, 20.07], [8.85, 5.64, 20.7], [7.58, 0.12, 21.1], [1.27, 1.56, 10.99]], "top_of_the_easiest_route_A": [[1.26, 10.59, 0.04], [1.26, 7.37, 0.92], [0.0, 1.46, 1.1], [1.26, 3.48, 1.74], [0.0, 9.27, 1.76], [0.0, 3.76, 21.65], [1.26, 8.99, 21.68], [0.0, 6.97, 22.31], [1.26, 1.86, 22.49], [1.26, 5.08, 23.37], [3.79, 10.59, 0.04], [3.79, 7.37, 0.92], [2.53, 1.46, 1.1], [3.79, 3.48, 1.74], [2.53, 9.27, 1.76], [2.53, 3.76, 21.65], [3.79, 8.99, 21.68], [2.53, 6.97, 22.31], [3.79, 1.86, 22.49], [3.79, 5.08, 23.37], [6.32, 10.59, 0.04], [6.32, 7.37, 0.92], [5.06, 1.46, 1.1], [6.32, 3.48, 1.74], [5.06, 9.27, 1.76], [5.06, 3.76, 21.65], [6.32, 8.99, 21.68], [5.06, 6.97, 22.31], [6.32, 1.86, 22.49], [6.32, 5.08, 23.37], [8.85, 10.59, 0.04], [8.85, 7.37, 0.92], [7.58, 1.46, 1.1], [8.85, 3.48, 1.74], [7.58, 9.27, 1.76], [7.58, 3.76, 21.65], [8.85, 8.99, 21.68], [7.58, 6.97, 22.31], [8.85, 1.86, 22.49], [8.85, 5.08, 23.37], [-0.03, 5.63, 2.31], [1.24, 0.13, 2.72], [1.21, 7.69, 3.34], [-0.05, 2.17, 3.48], [1.2, 4.25, 4.11], [-0.07, 9.69, 4.26], [-0.09, 6.25, 4.93], [1.17, 0.72, 5.12], [-0.12, 2.79, 5.86], [1.16, 8.25, 5.83], [1.13, 4.81, 6.58], [-0.14, 10.3, 6.72], [-0.16, 6.82, 7.42], [1.1, 1.31, 7.56], [-0.18, 3.34, 8.27], [1.09, 8.82, 8.27], [1.06, 5.4, 9.04], [-0.19, 10.92, 9.19], [-0.3, 7.4, 9.88], [1.04, 1.9, 10.03], [-0.16, 3.9, 10.61], [1.06, 9.31, 10.64], [-0.72, 0.28, 11.8], [1.4, 3.74, 12.73], [0.22, 9.38, 12.8], [1.59, 7.47, 13.61], [0.22, 1.8, 13.42], [0.21, 5.34, 14.3], [1.48, 10.87, 14.31], [1.45, 3.26, 15.09], [0.19, 8.86, 15.2], [1.43, 6.8, 15.96], [0.16, 1.25, 15.91], [0.14, 4.73, 16.73], [1.41, 10.32, 16.82], [0.12, 8.28, 17.6], [1.38, 2.7, 17.55], [1.36, 6.2, 18.32], [0.1, 0.72, 18.47], [0.07, 4.15, 19.16], [1.34, 9.76, 19.31], [0.04, 7.67, 19.95], [1.33, 2.16, 20.07], [1.29, 5.63, 20.71], [0.03, 0.11, 21.1], [2.5, 5.63, 2.31], [3.77, 0.14, 2.71], [3.74, 7.68, 3.34], [2.48, 2.17, 3.48], [3.72, 4.26, 4.12], [2.46, 9.69, 4.26], [2.44, 6.24, 4.93], [3.7, 0.72, 5.12], [2.41, 2.79, 5.85], [3.69, 8.25, 5.84], [3.67, 4.82, 6.61], [2.39, 10.29, 6.71], [2.39, 6.81, 7.42], [3.64, 1.33, 7.53], [2.35, 3.36, 8.26], [3.62, 8.84, 8.27], [3.63, 5.42, 9.08], [2.32, 10.91, 9.16], [2.28, 7.34, 9.92], [3.55, 1.93, 10.01], [2.37, 4.0, 10.62], [3.37, 5.97, 11.66], [4.32, 0.39, 11.73], [3.9, 3.76, 12.71], [2.78, 9.4, 12.78], [4.13, 7.45, 13.39], [2.75, 1.73, 13.36], [2.71, 5.37, 14.16], [4.01, 10.85, 14.28], [3.96, 3.26, 15.07], [2.76, 8.89, 15.21], [3.95, 6.81, 15.85], [2.67, 1.25, 15.9], [2.67, 4.74, 16.66], [3.95, 10.32, 16.81], [2.65, 8.29, 17.59], [3.9, 2.7, 17.54], [3.89, 6.21, 18.28], [2.62, 0.72, 18.45], [2.6, 4.15, 19.13], [3.87, 9.76, 19.29], [2.57, 7.67, 19.94], [3.85, 2.16, 20.07], [3.82, 5.64, 20.69], [2.55, 0.12, 21.1], [5.04, 5.63, 2.32], [6.3, 0.14, 2.71], [6.27, 7.69, 3.35], [5.01, 2.18, 3.48], [6.26, 4.26, 4.14], [4.99, 9.69, 4.28], [4.97, 6.25, 4.96], [6.23, 0.72, 5.1], [4.94, 2.8, 5.85], [6.22, 8.26, 5.88], [6.2, 4.84, 6.65], [4.93, 10.29, 6.75], [4.92, 6.84, 7.49], [6.16, 1.32, 7.52], [4.88, 3.37, 8.28], [6.14, 8.87, 8.4], [6.16, 5.45, 9.14], [4.91, 10.88, 9.3], [4.8, 7.43, 10.02], [6.07, 1.91, 10.01], [4.92, 3.96, 10.63], [5.52, 9.03, 11.98], [5.82, 5.99, 11.7], [6.86, 0.37, 11.71], [6.44, 3.82, 12.73], [6.83, 11.23, 11.62], [6.64, 7.39, 13.48], [5.3, 1.8, 13.42], [5.23, 5.36, 14.2], [6.48, 10.81, 14.18], [6.5, 3.28, 15.09], [5.26, 8.85, 15.06], [6.47, 6.8, 15.89], [5.22, 1.27, 15.94], [5.19, 4.74, 16.66], [6.46, 10.3, 16.77], [5.18, 8.28, 17.54], [6.43, 2.71, 17.55], [6.41, 6.2, 18.3], [5.15, 0.72, 18.48], [5.12, 4.16, 19.13], [6.39, 9.75, 19.28], [5.1, 7.67, 19.93], [6.38, 2.17, 20.07], [6.34, 5.64, 20.7], [5.08, 0.12, 21.11], [7.56, 5.63, 2.32], [8.83, 0.14, 2.71], [8.79, 7.68, 3.34], [7.54, 2.18, 3.48], [8.78, 4.26, 4.13], [7.52, 9.69, 4.28], [7.5, 6.26, 4.97], [8.76, 0.72, 5.13], [7.47, 2.79, 5.86], [8.74, 8.25, 5.84], [8.71, 4.82, 6.63], [7.44, 10.3, 6.73], [7.44, 6.85, 7.51], [8.7, 1.3, 7.56], [7.41, 3.35, 8.29], [8.65, 8.87, 8.28], [8.65, 5.42, 9.12], [7.4, 10.9, 9.2], [7.26, 7.48, 10.09], [8.6, 1.85, 10.06], [7.44, 3.92, 10.64], [8.65, 9.38, 10.65], [8.29, 5.99, 11.69], [8.57, -1.66, 10.6], [9.0, 3.87, 12.74], [7.86, 9.35, 12.81], [9.17, 7.36, 13.49], [7.83, 1.83, 13.4], [7.77, 5.35, 14.25], [9.06, 10.86, 14.32], [9.03, 3.27, 15.1], [7.78, 8.85, 15.18], [9.01, 6.79, 15.93], [7.75, 1.27, 15.93], [7.72, 4.74, 16.69], [8.99, 10.32, 16.82], [7.7, 8.28, 17.58], [8.97, 2.7, 17.56], [8.94, 6.2, 18.32], [7.68, 0.72, 18.47], [7.66, 4.15, 19.14], [8.92, 9.76, 19.3], [7.62, 7.67, 19.94], [8.91, 2.16, 20.07], [8.87, 5.63, 20.71], [7.61, 0.12, 21.11], [0.76, 6.02, 11.74]]}, "notes_on_the_results": {"doubts": ["For Ta in place of Cu, with one Cu vacancy, at the boundary: at its highest point along [1-10] the two sides have sheared by 0.4 Å, which one defect couldn't do to a wide boundary, so that barrier may depend on the cell's width.", "For Ta as an interstitial, or on a site beside an interstitial Cu atom, at the boundary: its highest hop along [1-10] moves 6 atoms at once, by 9.8 Å in all, in a cell only 10.1 Å wide, so its barrier may depend on that width.", "For Ta as an interstitial, or on a site beside an interstitial Cu atom, at the boundary: its highest hop along [11-6] moves 8 atoms at once, by 12.2 Å in all, in a cell only 10.1 Å wide, so its barrier may depend on that width."]}, "run_times": ["search for forms and paths on the learned potential PET-MAD, 20 runs (107 to 225 atoms): 1 to 4,444 s each on 8 vCPUs (AMD EPYC, AMD EPYC 9755).", "search for forms and paths on the learned potential PET-MAD, 2 runs (223 to 225 atoms): 6,601 to 13,910 s each on 16 vCPUs (AMD EPYC 9755).", "force constants on the learned potential PET-MAD, from which DFT's optimiser starts, 38 runs (223 to 225 atoms): 67 to 383 s each on 8 vCPUs (AMD EPYC 9755).", "r²SCAN relaxations of forms, paths and saddles in the DFT code, 44 runs (223 to 225 atoms): 19 to 444 s each on one H100.", "r²SCAN single point, with a search for lower electronic states, in the DFT code, 27 runs (223 to 225 atoms): 48 to 64 s each on one H100.", "PBEsol stresses of the perfect crystal, for its lattice, in the DFT code (1 atoms): 4 s on 16 vCPUs (AMD EPYC).", "PBEsol single point, with a search for lower electronic states, in the DFT code, 10 runs (223 to 225 atoms): 34 to 37 s each on one H100.", "RPBE stresses of the perfect crystal, for its lattice, in the DFT code (1 atoms): 5 s on 16 vCPUs (AMD EPYC).", "RPBE single point, with a search for lower electronic states, in the DFT code, 10 runs (223 to 225 atoms): 33 to 39 s each on one H100.", "r²SCAN single point, with a search for lower electronic states, in the DFT code, 7 runs (107 to 224 atoms): 23 to 56 s each on one H200.", "PBEsol single point, with a search for lower electronic states, in the DFT code, 5 runs (107 to 224 atoms): 18 to 35 s each on one H200.", "RPBE single point, with a search for lower electronic states, in the DFT code, 5 runs (107 to 224 atoms): 18 to 37 s each on one H200.", "r²SCAN relaxations of forms, paths and saddles in the DFT code, 8 runs (107 to 108 atoms): 240 to 584 s each on 8 vCPUs (AMD EPYC, Intel Xeon).", "r²SCAN single point, with a search for lower electronic states, in the DFT code (108 atoms): 371 s on 16 vCPUs (AMD EPYC).", "PBEsol single point, with a search for lower electronic states, in the DFT code (108 atoms): 311 s on 8 vCPUs (AMD EPYC).", "RPBE single point, with a search for lower electronic states, in the DFT code (108 atoms): 339 s on 8 vCPUs (AMD EPYC)."]}